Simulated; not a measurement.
{"material": "PtSeS on MoTeSe", "family": "stacked monolayers of transition-metal dichalcogenides", "design": {"first": "MoTeSe", "second": "PtSeS"}, "what": "The band offsets of one monolayer on another. The barrier for an electron is the second sheet's conduction edge less the first's, and for a hole the first's valence edge less the second's. Where a sheet's two faces are of different elements, the one named last faces the other sheet. A polar sheet's free structure may be given either way up. No sheet's stability was tested. Structures are Cartesian, in Å.", "method": "Each free sheet is relaxed in r²SCAN+rVV10 within its structure type, after a rough relaxation in PBEsol. Its band edges against the vacuum are HSE06's, with r²SCAN's shift by spin–orbit coupling. A slightly strained common cell, relaxed in r²SCAN+rVV10, adds the dipole that joining makes. It stands for a twisted or incommensurate stack, on which the spacing and binding depend. The sheets' mixing of states and screening of each other are left out, as are excitons, and an alloy is one ordered cell. All is in VASP, without spin polarisation.", "check_against_measurements": {"summary": "Five measured barriers for electrons, all between dichalcogenides of Mo, W or Pt, were missed by 0.07 eV on average, and the difference between two that share a sheet by 0.13 eV, against 0.29 for predicting no change. Three are differences of excitons' energies that neglect their binding, so are probably too small (Baranowski 2017, Catanzaro 2023, Zhao 2024), one is converted from a valence offset (Li 2021, with Goryca 2019's gaps), and the only one from tunnelling spectra was missed by 0.26 eV (Zhang 2025). No polar sheet, no sheet of Zr, Hf or Pd, and no gap or binding energy was checked.", "properties": {"barrier for electrons": {"bar": "missed, with only five measured junctions and four independent changes, where it asks for six of each (their error in a change was 0.13 eV, against 0.29 for predicting none)", "least_change_taken_as_resolved": "0.3 eV"}}, "failed": {"barrier for holes": "an error in a change of 1.12 eV, against a bar of 0.35 and 1.07 for predicting no change, mostly through three doubtful measurements among nine"}}, "first": {"name": "MoTeSe", "formula": "MoTeSe", "structure_type": "trigonal prisms, like MoS₂", "edges_against_the_facing_vacuum_eV": {"r2SCAN": {"valence": -5.721, "conduction": -4.343}, "HSE06": {"valence": -5.924, "conduction": -4.208}, "HSE06_with_spin_orbit_shift": {"valence": -5.808, "conduction": -4.215}}, "edges_in_this_cell's_zone": ["K", "K"], "gap_eV": 1.592, "least_direct_gap_eV": 1.592, "vacuum_rise_from_far_to_facing_side_eV": 0.82, "before_relaxing": {"symbols": ["Se", "Mo", "Te"], "cell": [[3.3536, 0.0, 0.0], [-1.6768, 2.904303, 0.0], [0.0, 0.0, 17.613473]], "positions": [[-0.0, 1.936202, 7.0], [0.0, 0.0, 8.674731], [-0.0, 1.936202, 10.613473]]}, "relaxed": {"symbols": ["Se", "Mo", "Te"], "cell": [[3.423682, 0.0, 0.0], [-1.711841, 2.964995, 0.0], [0.0, 0.0, 17.458476]], "positions": [[-0.0, 1.976664, 7.0], [-0.0, 0.0, 8.606471], [-0.0, 1.976664, 10.458476]]}}, "second": {"name": "PtSeS", "formula": "PtSeS", "structure_type": "octahedra, like CdI₂", "edges_against_the_facing_vacuum_eV": {"r2SCAN": {"valence": -6.623, "conduction": -4.838}, "HSE06": {"valence": -6.923, "conduction": -4.655}, "HSE06_with_spin_orbit_shift": {"valence": -6.786, "conduction": -4.675}}, "edges_in_this_cell's_zone": ["Γ", "0.45 Å⁻¹ from Γ"], "gap_eV": 2.111, "least_direct_gap_eV": 2.29, "vacuum_rise_from_far_to_facing_side_eV": 0.744, "before_relaxing": {"symbols": ["S", "Pt", "Se"], "cell": [[3.4463, 0.0, 0.0], [-1.72315, 2.984583, 0.0], [0.0, 0.0, 16.970596]], "positions": [[-0.0, 1.989722, 7.0], [0.0, 0.0, 8.359818], [1.72315, 0.994861, 9.970596]]}, "relaxed": {"symbols": ["S", "Pt", "Se"], "cell": [[3.606292, 0.0, 0.0], [-1.803146, 3.12314, 0.0], [0.0, 0.0, 16.576884]], "positions": [[-0.0, 2.082093, 7.0], [-0.0, 0.0, 8.224162], [1.803146, 1.041047, 9.576884]]}}, "alignment": "type II, with electrons in PtSeS and holes in MoTeSe, 1.23 eV apart", "barriers_from_first_into_second_eV": {"electron": -0.367, "hole": 0.886}, "stack": {"principal_strains": [[0.006, 0.006], [-0.0059, -0.0059]], "spacing_A": 3.366, "rigid_binding_meV_per_A2": 16.2, "rise_of_second_sheet_by_the_dipole_eV": 0.093, "before_relaxing": {"symbols": ["Se", "Mo", "Te", "Se", "Mo", "Te", "Se", "Mo", "Te", "Se", "Mo", "Te", "Se", "Mo", "Te", "Se", "Mo", "Te", "Se", "Mo", "Te", "Se", "Mo", "Te", "Se", "Mo", "Te", "Se", "Mo", "Te", "Se", "Mo", "Te", "Se", "Mo", "Te", "Se", "Mo", "Te", "S", "Pt", "Se", "S", "Pt", "Se", "S", "Pt", "Se", "S", "Pt", "Se", "S", "Pt", "Se", "S", "Pt", "Se", "S", "Pt", "Se", "S", "Pt", "Se", "S", "Pt", "Se", "S", "Pt", "Se", "S", "Pt", "Se", "S", "Pt", "Se"], "cell": [[12.418632, 0.0, 0.0], [-6.209316, 10.75485, 0.0], [0.0, 0.0, 23.37436]], "positions": [[-1.432918, 8.548727, 10.458476], [-2.865838, 9.927554, 8.852005], [-1.432918, 8.548727, 7.0], [1.910559, 7.721431, 10.458476], [0.47764, 9.100258, 8.852005], [1.910559, 7.721431, 7.0], [5.254037, 6.894134, 10.458476], [3.821118, 8.272962, 8.852005], [5.254037, 6.894134, 7.0], [8.597515, 6.066838, 10.458476], [7.164596, 7.445666, 8.852005], [8.597515, 6.066838, 7.0], [-0.477639, 5.239542, 10.458476], [-1.910559, 6.618369, 8.852005], [-0.477639, 5.239542, 7.0], [2.865839, 4.412246, 10.458476], [1.432919, 5.791073, 8.852005], [2.865839, 4.412246, 7.0], [6.209317, 3.58495, 10.458476], [4.776397, 4.963777, 8.852005], [6.209317, 3.58495, 7.0], [9.552794, 2.757653, 10.458476], [8.119875, 4.136481, 8.852005], [9.552794, 2.757653, 7.0], [0.47764, 1.930357, 10.458476], [-0.955279, 3.309185, 8.852005], [0.47764, 1.930357, 7.0], [3.821118, 1.103061, 10.458476], [2.388199, 2.481889, 8.852005], [3.821118, 1.103061, 7.0], [7.164596, 0.275765, 10.458476], [5.731676, 1.654592, 8.852005], [7.164596, 0.275765, 7.0], [4.298758, 10.203319, 10.458476], [9.075154, 0.827296, 8.852005], [4.298758, 10.203319, 7.0], [-4.776396, 9.376023, 10.458476], [0.0, 0.0, 8.852005], [-4.776396, 9.376023, 7.0], [8.589088, 0.17, 13.797476], [9.623974, 1.962475, 15.021638], [7.554202, 1.962475, 16.37436], [5.48443, 5.547425, 13.797476], [6.519316, 7.3399, 15.021638], [4.449544, 7.3399, 16.37436], [5.48443, 1.962475, 13.797476], [6.519316, 3.75495, 15.021638], [4.449544, 3.75495, 16.37436], [-0.724886, 9.132376, 13.797476], [6.519316, 0.17, 15.021638], [4.449544, 0.17, 16.37436], [2.379772, 7.339901, 13.797476], [3.414658, 9.132375, 15.021638], [1.344886, 9.132375, 16.37436], [2.379772, 3.75495, 13.797476], [3.414658, 5.547425, 15.021638], [1.344886, 5.547425, 16.37436], [2.379772, 0.17, 13.797476], [3.414658, 1.962475, 15.021638], [1.344886, 1.962475, 16.37436], [-0.724886, 5.547425, 13.797476], [0.31, 7.3399, 15.021638], [-1.759772, 7.3399, 16.37436], [-0.724886, 1.962475, 13.797476], [0.31, 3.75495, 15.021638], [-1.759772, 3.75495, 16.37436], [5.48443, 9.132376, 13.797476], [0.31, 0.17, 15.021638], [10.65886, 0.17, 16.37436], [-3.829544, 7.339901, 13.797476], [-2.794658, 9.132375, 15.021638], [-4.86443, 9.132375, 16.37436], [8.589088, 3.75495, 13.797476], [-2.794658, 5.547425, 15.021638], [7.554202, 5.547425, 16.37436]]}, "relaxed": {"symbols": ["Se", "Mo", "Te", "Se", "Mo", "Te", "Se", "Mo", "Te", "Se", "Mo", "Te", "Se", "Mo", "Te", "Se", "Mo", "Te", "Se", "Mo", "Te", "Se", "Mo", "Te", "Se", "Mo", "Te", "Se", "Mo", "Te", "Se", "Mo", "Te", "Se", "Mo", "Te", "Se", "Mo", "Te", "S", "Pt", "Se", "S", "Pt", "Se", "S", "Pt", "Se", "S", "Pt", "Se", "S", "Pt", "Se", "S", "Pt", "Se", "S", "Pt", "Se", "S", "Pt", "Se", "S", "Pt", "Se", "S", "Pt", "Se", "S", "Pt", "Se", "S", "Pt", "Se"], "cell": [[12.418632, 0.0, 0.0], [-6.209316, 10.75485, 0.0], [0.0, 0.0, 23.410907]], "positions": [[-1.436674, 8.545247, 10.441665], [-2.867213, 9.927853, 8.845656], [-1.432904, 8.548448, 7.000478], [1.906001, 7.724768, 10.437236], [0.47542, 9.101074, 8.843321], [1.910091, 7.721222, 7.000182], [5.252951, 6.896504, 10.446727], [3.820949, 8.273885, 8.844882], [5.253644, 6.894216, 7.000804], [8.596575, 6.061407, 10.446428], [7.1649, 7.4457, 8.84617], [8.597532, 6.066766, 7.000788], [-0.475779, 5.236557, 10.434709], [-1.911564, 6.61723, 8.843387], [-0.477707, 5.239831, 7.0], [2.870086, 4.416203, 10.440132], [1.433499, 5.791482, 8.842103], [2.865611, 4.412414, 7.000349], [6.210305, 3.585189, 10.449563], [4.777727, 4.965204, 8.84413], [6.209131, 3.584952, 7.000431], [9.553796, 2.755105, 10.446927], [8.120487, 4.135368, 8.844541], [9.552868, 2.757769, 7.000585], [0.482227, 1.931132, 10.445224], [-0.954747, 3.307278, 8.84361], [0.477398, 1.930545, 7.000851], [3.822622, 1.104012, 10.448606], [2.388916, 2.482418, 8.844624], [3.820898, 1.102763, 7.000806], [7.161009, 0.277369, 10.44809], [5.730907, 1.655089, 8.844686], [7.164232, 0.275592, 7.000671], [4.296321, 10.205478, 10.44851], [9.074283, 0.82639, 8.845017], [4.298407, 10.203017, 7.001063], [-4.776643, 9.374723, 10.449934], [-5.1e-05, -0.000516, 8.846613], [-4.776353, 9.375879, 7.001261], [8.59047, 0.170632, 13.809303], [9.624437, 1.962229, 15.042042], [7.554594, 1.963374, 16.410907], [5.484927, 5.543487, 13.809677], [6.51948, 7.340022, 15.040425], [4.450067, 7.339882, 16.408685], [5.484921, 1.961473, 13.807472], [6.519642, 3.755358, 15.041714], [4.450419, 3.753108, 16.410306], [-0.720946, 9.13762, 13.813803], [6.520961, 0.170482, 15.042943], [4.450578, 0.169945, 16.409485], [2.383195, 7.335674, 13.817108], [3.415766, 9.133796, 15.041396], [1.346199, 9.132745, 16.409563], [2.376386, 3.751027, 13.814941], [3.416729, 5.547588, 15.043855], [1.345115, 5.546932, 16.408875], [2.378568, 0.171114, 13.807722], [3.415578, 1.961336, 15.041788], [1.345305, 1.962411, 16.408604], [-0.728243, 5.550793, 13.819895], [0.310461, 7.340316, 15.044415], [-1.759619, 7.340706, 16.408846], [-0.730658, 1.96188, 13.810297], [0.310569, 3.754429, 15.043233], [-1.76034, 3.754722, 16.409623], [5.48537, 9.131012, 13.807208], [0.311739, 0.169865, 15.040163], [10.658965, 0.170464, 16.408636], [-3.829425, 7.343172, 13.809463], [-2.794866, 9.133, 15.040863], [-4.863925, 9.131839, 16.408087], [8.585621, 3.757282, 13.80931], [-2.794442, 5.547619, 15.043431], [7.553318, 5.547053, 16.409622]]}}, "run_times": ["r²SCAN+rVV10 relaxation of a free sheet in VASP, on 9×9 k-points, 2 runs (3 atoms): 276 to 334 s each on 16 vCPUs (Intel Xeon).", "r²SCAN and HSE06 bands of a free sheet in VASP, on 18×18 k-points, 2 runs (3 atoms): 274 to 312 s each on 16 vCPUs (AMD EPYC, Intel Xeon).", "r²SCAN bands of a free sheet with spin–orbit coupling in VASP, on 36×36 k-points, 2 runs (3 atoms): 374 to 416 s each on 16 vCPUs (Intel Xeon).", "r²SCAN+rVV10 search for the stack's spacing in VASP, on 2×2 k-points (75 atoms): 726 s on 60 vCPUs (AMD EPYC).", "r²SCAN+rVV10 relaxation of the stack in VASP, on 2×2 k-points (75 atoms): 766 s on 60 vCPUs (Intel Xeon).", "r²SCAN+rVV10 energy and dipole of the stack in VASP, on 2×2 k-points (75 atoms): 1,206 s on 60 vCPUs (AMD EPYC).", "r²SCAN+rVV10 energy and dipole of the stack's lower sheet in VASP, on 2×2 k-points (39 atoms): 317 s on 60 vCPUs (Intel Xeon).", "r²SCAN+rVV10 energy and dipole of the stack's upper sheet in VASP, on 2×2 k-points (36 atoms): 383 s on 60 vCPUs (AMD EPYC)."]}